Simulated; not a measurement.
{"formula": "Na3Y3PaS8", "space_group": "R-3m", "property": "magnetic ground state among collinear orders", "method": {"name": "r²SCAN", "program": "dft", "known_error": "On compounds of Ce, Yb and the actinides in our tests, it told rightly whether a magnet has a net moment or is an antiferromagnet in 29 of 41, and gave moments to 30 of 43 that have no magnetic order. Its competing phases and elements may have used any of our builds. Put on one zero, their energies agreed within 0.13 meV per atom in nine of ten, but about one magnetic run in fifty ended in another state."}, "notes": ["The moments are spins alone, and a site's is that within a sphere whose radius is about 0.4 of its atom's shortest bond.", "The values with spin–orbit coupling rest on a further run, with no atom moved and the spins started along c. All the others leave it out.", "Few compounds of Pa have been made, so a missing competing phase is likelier than usual.", "A partly filled 5f shell has several states in r²SCAN, and a calculation can end in one that is up to 0.1 eV per atom above the lowest, with another gap and another ranking of the magnetic orders.", "The moments on protactinium are the spins alone, without the orbital moment, which opposes the spin and is usually as large or larger. The real moments on protactinium, and their order, may be quite different, or they may vanish.", "r²SCAN puts the filled 5f levels of protactinium too high and the empty ones too low, so the real gap may be much wider than r²SCAN's.", "With spin–orbit coupling a gap in r²SCAN is usually too narrow, so it needn't be nearer the real one than the gap without."], "caution": "Some of these results are doubtful; see the notes after them.", "structure": {"cell": {"a": 8.002, "c": 19.911}, "sites": [["Na", "9d", 0.5, 0, 0.5], ["Y", "9e", 0.5, 0, 0], ["Pa", "3a", 0, 0, 0], ["S", "6c", 0, 0, 0.2576], ["S", "18h", 0.1656, 0.8344, 0.0747]], "relaxed_in": "r²SCAN", "starting_structure": "a calculated one from the Alexandria database"}, "values": {"magnetic_order": "ferromagnetic", "kind_of_order_is_decided_in_this_method": false, "net_moment_μB_per_formula_unit": 1.0, "magnetisation_T": 0.032, "site_moments_μB": {"Pa": 0.9}, "with_spin_orbit": {"sizes_of_spin_moments_μB": {"Pa": 0.81}, "net_spin_moment_μB_per_formula_unit": 0.93}, "without_it_on_the_same_k_points": {"sizes_of_spin_moments_μB": {"Pa": 0.9}, "net_spin_moment_μB_per_formula_unit": 1.0}, "list_of_orders": [{"order": "spins opposed in 2/3 of the Pa–Pa pairs at 8.00 Å and 1/3 at 8.09 Å", "energy_meV_per_magnetic_atom": -0.3}, {"order": "spins opposed in 2/3 of the Pa–Pa pairs at 8.00 Å and 2/3 at 8.09 Å", "energy_meV_per_magnetic_atom": -0.2}, {"order": "parallel spins", "energy_meV_per_magnetic_atom": 0}, {"order": "spins opposed in none of the Pa–Pa pairs at 8.00 Å and all at 8.09 Å", "energy_meV_per_magnetic_atom": 0.0}]}, "ground_state": {"method": "r²SCAN", "program": "dft", "energy_above_hull_meV_per_atom": 20}, "notes_on_the_results": {"notes": ["By their coarse meshes of k-points, the list's energies can be several meV off.", "The magnetic order is undecided, since the lowest states are too close to rank with confidence. One of them has opposed spins and no net moment, and the values are for another. The spins lie 8.0 Å or more apart and hardly couple, so they would be paramagnetic at all but the lowest temperatures.", "No state is clearly lower than this one, of those found from five collinear starts. The list's distances and energies, per Pa, are from rougher runs with fewer k-points, on the structure relaxed from parallel spins. With the full k-points, and relaxed only where that promised a gain, the best other state lies 0.2 meV per Pa lower. That is so slight that parallel spins are shown by convention. The gap depends on the order: in r²SCAN and on the same k-points, another state, with opposed spins and no net moment, has a gap that is 0.07 eV wider. The list leaves out the state without moments, which lies at +452."]}}